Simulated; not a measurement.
{"formula": "CuSbS2", "space_group": "Pnma", "property": "the electronic and static permittivities, Born charges and optical vibrations at Γ", "method": {"name": "the dielectric response, starting from the crystal as relaxed in HSEsol", "program": "our DFT code", "as_run": ["Our DFT code calculated the response to a field and the vibrations at Γ by perturbation theory in HSEsol, for the relaxed crystal. The force constants come from a coarser k-mesh than usual, and are corrected by the change that r²SCAN shows between the two."], "in_general": "Perturbation theory gives the electronic permittivity and, except in most magnets, the Born charges. Where it can't take the ground state's functional, another stands in. Harmonic vibrations give the ions' part. Against measurements, r²SCAN's electronic permittivity was typically 5% off (HSE06's 2%), at worst 31% high or 66% low, and the top frequency 3%. Across 120 crystals, r²SCAN's static permittivity was typically 4% off below 20, and 21% above. Our DFT code gives the electrons' response and force constants. A repeat uses VASP. Our own scripts take slopes where runs give only forces or Berry phases, impose symmetry and sum rules, find the modes, and apply Gonze and Lee's formulas."}, "notes": ["Our DFT code calculated the response to a field and the vibrations at Γ by perturbation theory in HSEsol, for the relaxed crystal. The force constants come from a coarser k-mesh than usual, and are corrected by the change that r²SCAN shows between the two."], "caution": "Some of these results are doubtful; see the notes after them.", "structure": {"cell": {"a": 5.982, "b": 3.762, "c": 14.327}, "sites": [["Cu", "4c", 0.2463, 0.25, 0.1722], ["Sb", "4c", 0.2746, 0.25, 0.937], ["S", "4c", 0.1278, 0.25, 0.3239], ["S", "4c", 0.3771, 0.25, 0.5949]], "relaxed_in": "HSEsol", "starting_structure": "a measured one from the Crystallography Open Database"}, "values": {"electronic_permittivity": null, "static_permittivity": null, "refractive_index": null, "birefringence": null, "lowest_optical_vibration_at_Γ_in_cm⁻¹": null, "highest_vibration_at_Γ_without_the_longitudinal_shift_in_cm⁻¹": null, "highest_vibration_at_Γ_with_the_longitudinal_shift_in_cm⁻¹": null}, "notes_on_the_results": {"notes": ["This tool's values are printed only as calculated, and are too unsure to count as results. The response to a field didn't converge with the k-points of our usual mesh, and a run on a finer one gave no result.", "Electronic permittivity ε∞, with the ions held: 9.31 along a, 10.59 along b and 9.29 along c, with a mean of 9.73. Well below the gap and above the vibrations, the mean gives a refractive index of 3.120, and the birefringence is 0.207.", "Born charges in e, as means over directions: Cu +0.74, Sb +3.69 (principal values +2.06, +3.82 and +5.18), S1 −2.08 (principal values −3.57, −1.77 and −0.91), S2 −2.34 (principal values −2.76, −2.35 and −1.92).", "Static permittivity, with the ions free and the cell held: 12.0 along a, 34.8 along b and 13.6 along c, with a mean of 20.1. Of the 10.4 that the ions add to the mean, 4.90 comes from the vibration at 66 cm⁻¹ (kinetic energy 48% Cu, 40% Sb and 12% S), 3.09 from that at 210 cm⁻¹ (72% S and 19% Cu) and 1.07 from that at 181 cm⁻¹ (76% S and 23% Sb). The polar vibrations' mean frequency, weighted by what each adds and taken over inverse squares, is 91 cm⁻¹.", "Optical vibrations at Γ, without the longitudinal shift, run from 33 to 359 cm⁻¹, and number 45. The lowest one's kinetic energy is 75% Sb and 16% S, and the highest one's 86% S and 13% Sb. With the field that a long polar wave brings, the highest frequency in any direction is 366 cm⁻¹."], "on_the_method": {"caveats": ["This tool's values are printed only as calculated, and are too unsure to count as results."]}}, "run_times": {"this_calculation": ["Our DFT code, HSEsol DFPT Γ-point phonons with their ground state (16 atoms, 18 k-points): 24 min on 16 vCPUs (Intel Xeon).", "Our DFT code, r²SCAN DFPT Γ-point phonons with their ground state, 2 runs (16 atoms): 96 s (18 k-points) and 4.8 min (80 k-points) on 16 vCPUs (AMD EPYC).", "Our DFT code, HSEsol single point (16 atoms, 24 k-points): 57 s on 16 vCPUs (AMD EPYC).", "Our DFT code, HSEsol DFPT permittivity and Born charges with their ground state (16 atoms, 24 k-points): 22 min on 32 vCPUs (AMD EPYC).", "Our DFT code, r²SCAN DFPT permittivity and Born charges with their ground state, 2 runs (16 atoms): 67 s (24 k-points) and 6.7 min (80 k-points, 560-point k-mesh for the field's response in a reduced basis) on 16 vCPUs.", "Our DFT code, HSEsol DFPT permittivity and Born charges with their ground state, unfinished (16 atoms, 108 k-points): 10 h on 32 vCPUs (Intel Xeon).", "Together these used 342 vCPU-hours."]}}